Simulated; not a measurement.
{"formula": "K3AuO", "space_group": "Pm-3m", "property": "lattice thermal conductivity", "of": {"temperature_K": 300}, "method": {"name": "the phonons' Boltzmann equation with three-phonon, four-phonon and isotope scattering, and wave-like tunnelling between branches, on forces from r²SCAN+rVV10", "program": "The DFT code, phono3py 4.13 and FourPhonon 1.3, with our own scripts for the force constants", "known_error": "In our tests near 300 K, some in PBEsol, crystals that were too anharmonic for this method or had imaginary modes came out at 0.3 to 4 times the measured value."}, "notes": ["Wavevectors q are in the reciprocal axes of the conventional cell.", "The values leave out spin–orbit coupling."], "caution": "Some of these results are doubtful; see the notes after them.", "structure": {"cell": {"a": 5.177}, "sites": [["K", "3c", 0, 0.5, 0.5], ["Au", "1a", 0, 0, 0], ["O", "1b", 0.5, 0.5, 0.5]], "relaxed_in": "r²SCAN+rVV10", "starting_structure": "a measured one from the Crystallography Open Database"}, "values": {"conductivity_W_per_m_K": null}, "ground_state": {"method": "r²SCAN+rVV10", "program": "dft", "energy_above_hull_meV_per_atom": 31, "magnetic_order": "none"}, "notes_on_the_results": {"notes": ["The conductivity isn't settled, since at 300 K the calculated widths of its phonons are on average 30.7% of their frequencies, counting none as over 100%, and we trust this perturbation theory only up to 8%. Without four-phonon scattering, whose calculated rates are unsure once they are so high, the mean width would be 16.3%. The fitted force constants give no imaginary phonon.", "The solution itself came to 0.56 W/(m K), as a mean over directions. That and the figures below may be far off, and count as no values. In our tests, crystals that were too anharmonic mostly came out at 0.4 to 0.9 times their measured conductivities, but CuI at 4 times. The force constants were fitted to the forces in 74 randomly displaced supercells, with Born charges found by perturbation theory with r²SCAN.", "The heat capacity is 1.43 MJ/(m³ K). In displacements as large as classical thermal motion's, the cubic forces are 29% of the harmonic ones. The strongest bonds set that figure, which says little of a loosely held atom. Over all the modes, most of which carry little heat, the phonons' widths are on average 30.7% of their frequencies, and would be 16.3% without four-phonon scattering. Four-phonon collisions make 43% of the scattering of those that carry the heat.", "Half of the heat is carried by phonons below 130 cm⁻¹, and nine tenths below 193, in a spectrum that reaches 324 and whose widest gap runs from 221 to 264. Half is carried by free paths of over 1.8 nm, in modes that hold 6.3% of the heat capacity. Half is carried by phonons that are faster than 2.0 km/s, and half by those that live longer than 0.84 ps. These medians follow whichever modes still carry the heat, so more scattering can raise them.", "By frequency, in steps of 50 cm⁻¹ from zero, the shares of the heat are 18, 11, 48, 16, 2 and 4%, with 1% above 300. By branch, counted from the lowest at each wavevector, the first 6 carry 5, 5, 5, 1, 2 and 2%, and the other 9 together 79%.", "These are the 8 modes with the largest shares of the heat on this mesh of 2,197 wavevectors, each with its number of equivalent wavevectors, its frequency, speed and lifetime, and their joint share: branch 10 at q = (6/13, 3/13, 2/13), ×48, 131 cm⁻¹, 3.3 km/s, 1.0 ps, 1.9%; branch 3 at q = (1/13, 0, 0), ×6, 16 cm⁻¹, 2.7 km/s, 7.0 ps, 1.9%; branch 9 at q = (6/13, 5/13, 1/13), ×48, 111 cm⁻¹, 2.9 km/s, 1.2 ps, 1.8%; branch 10 at q = (5/13, 3/13, 2/13), ×48, 132 cm⁻¹, 3.2 km/s, 0.91 ps, 1.6%; branch 10 at q = (6/13, 5/13, 2/13), ×48, 128 cm⁻¹, 3.7 km/s, 0.69 ps, 1.6%; branch 10 at q = (5/13, 4/13, 2/13), ×48, 131 cm⁻¹, 3.4 km/s, 0.76 ps, 1.5%; branch 3 at q = (1/13, 1/13, 0), ×12, 20 cm⁻¹, 2.2 km/s, 4.7 ps, 1.4%; branch 10 at q = (6/13, 4/13, 2/13), ×48, 130 cm⁻¹, 3.5 km/s, 0.64 ps, 1.4%. The modes nearest Γ also stand for the longer waves that the mesh misses, so their shares, and those of the lowest frequencies, depend on the mesh. The four-phonon rates are sampled at random, so the lifetime and share of a mode that is scattered mostly that way can be far off.", "It would be 68% higher without four-phonon scattering, the same with one isotope of each element, and 2% lower by relaxation times, which treat every collision as resisting the flow. Tunnelling between modes gives 26% of it, or 0.15 W/(m K), which is left out of the shares of the heat above. Our own correction for the longest sound waves, which phono3py's mesh samples poorly, gives 2% of the conductivity. In grains of 100 nm, whose walls scatter every phonon, it is 0.55 W/(m K), or 98% as much. That includes 0.15 W/(m K) of tunnelling, which was calculated again with the walls' scattering added to the modes' widths. Of the heat in those grains, tunnelling aside, half is carried below 131 cm⁻¹ and nine tenths below 193, and the lowest three branches carry 14%. Tunnelling isn't calculated again for the mean values without four-phonon scattering and with one isotope of each element, but is held at 0.15 W/(m K).", "By the fitted force constants, the lowest optical mode at Γ is 53 cm⁻¹, with 54% of its kinetic energy on K and 40% on Au; and the lowest mode of the waves that double the cell, at M, is 14 cm⁻¹, with 100% of its kinetic energy on K. Under 40 cm⁻¹ the fit can be off by tens of cm⁻¹, and can hide a weak instability. A mode can be low because its atoms are heavy, so these shares needn't show which atom is held most loosely.", "At 300 K its phonons are strongly damped. Heat then also shifts their frequencies, which is left out, and can change the value by a third or more.", "In its harmonic spectrum, by frozen waves, a mode at Γ or on the zone's boundary is too soft, beside the calculation's noise, to be sure of its frequency or that it's real.", "The remaining notes are on the crystal's structure and ground state.", "Learned potentials relaxed some other structures of this formula and put them higher, and DFT didn't calculate them, so one may still be lower.", "In our tests on compounds of Rh, Ir, Pd, Pt or Au with oxygen or a halogen, so narrow a gap in r²SCAN+rVV10 was typically 45 to 65% narrower than HSE06's, which may itself be too wide."]}, "run_times": {"this_property": ["Drawing of randomly displaced supercells: 1 s on 4 vCPUs (AMD EPYC).", "r²SCAN+rVV10 single point, 62 runs: from 6 s (30 atoms, 2×2×2 k-mesh) to 19 s (30 atoms, 18 k-points) on 16 vCPUs (AMD EPYC), summing to 12 min.", "r²SCAN+rVV10 single point, 16 runs (20 atoms): from 14 s (2×2×2 k-mesh) to 23 s (16 k-points) on 4 vCPUs (AMD EPYC), summing to 4.7 min.", "r²SCAN DFPT permittivity and Born charges with their ground state (5 atoms, 7×7×7 k-mesh, further k-points of its own for the field's response): 25 s on 4 vCPUs (AMD EPYC).", "phono3py and FourPhonon, phonon Boltzmann transport with three-phonon scattering and randomly sampled four-phonon processes, after a fit of force constants to given forces (5 atoms, 2,197 three-phonon q-points): 67 s on 16 vCPUs (Intel Xeon).", "Together these used 3.7 vCPU-hours."]}}